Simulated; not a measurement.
{"formula": "Ag2HgSnTe3S", "space_group": "Cm", "property": "spin–orbit splittings at the band edges", "method": {"name": "r²SCAN with spin–orbit coupling", "program": "dft", "known_error": "In our tests on 11 semiconductors with no atom heavier than tellurium, r²SCAN's split-off energies were typically 5% under the measured ones (in Carrier and Wei, arXiv:cond-mat/0403409), while its gaps are usually too narrow, and its spin splittings have had only one test against measurement (Sakano et al., arXiv:1205.3005)."}, "notes": ["The bands, and so the gap, were made self-consistent with spin–orbit coupling, with no atom moved.", "Coordinates of k are in the reciprocal axes of the conventional cell.", "The remaining notes are on the crystal's structure and ground state.", "The ground state's two gaps alone don't show whether spin–orbit coupling has inverted the bands.", "r²SCAN+rVV10 puts Cu's and Ag's filled d levels too high, so such a compound's gap is typically 0.6 to 1.1 eV too narrow, and can close."], "caution": "Some of these results are doubtful; see the notes after them.", "structure": {"cell": {"a": 8.739, "b": 8.94, "c": 7.628, "beta": 124.69}, "sites": [["Ag", "4b", 0, 0.219, 0], ["Hg", "2a", 0.5279, 0, 0.4713], ["Sn", "2a", 0.0243, 0, 0.4622], ["Te", "2a", 0.6351, 0, 0.1879], ["Te", "4b", 0.1214, 0.2446, 0.7298], ["S", "2a", 0.1451, 0, 0.2423]], "relaxed_in": "r²SCAN+rVV10", "starting_structure": "a calculated one from the Open Quantum Materials Database"}, "values": {"r²SCAN_gap_without_the_coupling_eV": 0.23, "r²SCAN_gap_with_the_coupling_eV": 0.14, "valence_top_at": "near k = (0, 0.06, 0)", "conduction_bottom_at": "near k = (0.02, 0, 0.01)", "valence_spin_splitting_meV": 220, "valence_spin_splitting_coefficient_α_eV_Å": 2.3, "conduction_spin_splitting_meV": 98, "conduction_spin_splitting_coefficient_α_eV_Å": 2.2}, "ground_state": {"method": "r²SCAN+rVV10", "program": "dft", "energy_above_hull_meV_per_atom": 46, "magnetic_order": "none"}, "notes_on_the_results": {"notes": ["In so narrow a gap the coupling may have inverted the bands, which this calculation doesn't check.", "r²SCAN's gap with the coupling, 0.14 eV, is well under HSE06's with spin–orbit coupling, 0.40, which can make the spin splittings many times too large.", "Without the coupling, neither edge is a threefold level that lies clear of the other bands, so no split-off energy is given.", "Spins at the valence edge: the next level's spin isn't opposed to the edge's. The edge and the nearest level with an opposed spin lie 215 meV apart. The edge lies 0.044 Å⁻¹ from Γ, where time reversal makes them meet, and 54 meV higher than the band there. Near Γ they part by 2αk, with a linear coefficient α of 2.32 eV Å along [0 1 0], 0.45 along [3 0 2], and next to nothing at right angles to both. The spins keep mostly to one axis, along [2 0 −1]. Their component along it makes up 100% of their squared length, with each direction of k weighted by its splitting squared. By the same measure, Rashba's pattern makes up 50%. But the spin–orbit field that splits the branches keeps less to one axis than the spins do, since they follow it more fully along some axes than along others. The field's share, which is the largest α² over the sum of α² along α's three principal axes, is 96%, and counts as the overall share.", "Spins at the conduction edge: the band's two branches lie 98 meV apart. The edge lies 0.026 Å⁻¹ from Γ, where time reversal makes them meet, and 27 meV lower than the band there. Near Γ they part by 2αk, with a linear coefficient α of 2.22 eV Å roughly along [1 0 1], 1.59 along [0 1 0], and next to nothing at right angles to both. The spins circle round the point at right angles to k, in Rashba's pattern. Their component along any one axis makes up at most 70% of their squared length, with each direction of k weighted by its splitting squared. By the same measure, Rashba's pattern makes up 88%. But the spin–orbit field that splits the branches keeps less to one axis than the spins do, since they follow it more fully along some axes than along others. The field's share, which is the largest α² over the sum of α² along α's three principal axes, is 66%, and counts as the overall share."]}, "run_times": {"this_property": ["r²SCAN single point, 2 runs (8 atoms): 10 s (36 k-points) and 34 s (144 k-points) on 4 vCPUs (Intel Xeon).", "r²SCAN single point with band energies (8 atoms, 100 k-points, bands at 147 k-points): 38 s on 16 vCPUs (Intel Xeon).", "r²SCAN single point with band energies, 3 runs (8 atoms, 100 k-points): from 17 s (bands at 15 k-points) to 20 s (bands at 20 k-points) on 4 vCPUs, summing to 56 s.", "r²SCAN+SOC single point with band energies (8 atoms, 60 k-points, with a search for the band edges over many further k-points): 50 s on 16 vCPUs (AMD EPYC).", "Together these used 30 vCPU-minutes."]}}